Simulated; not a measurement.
{"film": "amorphous Na₂Si₂O₅", "guest": "Pb", "charge": "+2", "method": "Plane-wave PAW DFT in our DFT code, at Γ, in fixed periodic cells with one added atom of the guest. Many starts were proposed by a learned potential, and r²SCAN found every structure here, with a cutoff of 330 eV, coarse grids and a held total spin. Energies are single points at those structures, with a free spin and the program's search for lower electronic states, in r²SCAN, r²SCAN+rVV10 and PBEsol at 570 eV, and in HSE06 and DD-PBE0 at 510 eV. (The cutoffs are smooth, and the program's warnings quote their upper ends, 10% higher.) Another method may prefer another site, spin or path than r²SCAN's. DD-PBE0 is PBE0 with 1/ε∞ of exact exchange, here 0.44. A full shell with a wide gap was tested for a magnetic state only in r²SCAN. There is no spin–orbit coupling, and no thermal or zero-point term. A cell's highest filled and lowest empty Kohn–Sham levels are given where they lie at the guest, shifted for its images, which can put them outside the gap.", "cells": "The film is modelled by 6 periodic cells, with no surface, which were chosen from 8 for a low energy, a wide gap and few dangling bonds. First the learned potential PET-MAD-S 1.6 quenched them from the melt at a median rate of about 70 K/ps, with springs to keep hot anions from pairing. r²SCAN, in an earlier build of our DFT code, then aged each by keeping whichever of over 100 local disturbances lowered it, and r²SCAN+rVV10 relaxed it to zero stress. This record uses 2 of them.", "check_against_measurements": "This film and charge haven't been checked. In the method's main check, which it missed, singly charged ions' barriers in SiO₂ and As₂Se₃ were about a quarter too low. Six looser comparisons were from 56% too low to 31% too high, and four disputed or doubtful measurements were missed by factors of 2 to 9.", "known_errors": "Cells' barriers scatter by a median 21% of their mean. A missed chain leaves a barrier too high, and a missed site too low. Searched twice as hard from another seed, 11 barriers under 2.8 eV moved by a mean of 7% (37% at worst). Higher ones are usually too high: 11 moved by a mean of 12% (39% at worst), mostly downwards. The RPA, at r²SCAN's structures, differed from 113 full shells' barriers by a mean of 4%, and VASP's r²SCAN from 14 barriers by 1%. In cells four times as large, 9 barriers at charge +1 moved by a mean of 1.4%, and 3 other saddles weren't found again. Real films have rarer and deeper traps, and other defects, than a few small cells do.", "film_alone": {"atoms_in_a_cell": {"Na": 24, "O": 60, "Si": 24}, "density_g_per_cm3": 2.49, "r²SCAN_permittivity_at_Γ_as_a_median_of_three_cells": {"static": 5.92, "optical": 2.27}, "gap_at_Γ_eV": {"r²SCAN": 4.28, "r²SCAN+rVV10": 4.16, "PBEsol": 3.69, "HSE06": 5.36, "DD-PBE0": 8.0}}, "definitions": "A cell's barrier is the highest top on the lowest chain of hops found that takes the guest from its lowest site to a site at least 10 Å away, and counts from the lowest site. The search, in r²SCAN, pulled the guest from the low sites in many directions, ran elastic bands between some of them, converged the saddles that mattered, and relaxed to both sides of each. The other methods were run only at the first site and r²SCAN's one or two highest tops, so they can miss their own highest. It's that atom's own barrier, with no field and no other defect. The charge is the whole cell's, and the barrier has no correction for its images. The film's strain energy is that of its atoms as they stand, with the guest taken away, over the untouched film. Its lasting change compares the last site with the first, each emptied and relaxed. Two of the film's atoms count as bonded up to 0.33 Å over their covalent radii's sum, unless both are Si, Ge, B or P and they share two or more N, O or C neighbours. A bond is listed as broken or made only if their distance also changes by over 0.5 Å, and a metal's contacts with metals, Si or Ge aren't listed.", "this_charge's_mean_energy_over_the_stablest_at_mid-gap_eV": {"r²SCAN": 0.0, "HSE06": 0.0}, "mean_barrier_eV": {"r²SCAN": 2.5, "r²SCAN+rVV10": 2.48, "PBEsol": 2.36, "HSE06": 2.59, "DD-PBE0": 2.81}, "methods_spread_percent_of_r²SCAN's": 18, "methods_agree_on_the_cells'_order": false, "rates": {"about": "log₁₀ of the rate a second of such a move, from each method's mean barrier, with an assumed prefactor of 10¹³ a second, no field, and the film and the charge unchanged. An error of 0.2 eV is 1.5 powers of ten at 400 °C.", "100 °C": {"r²SCAN": -20.8, "r²SCAN+rVV10": -20.5, "PBEsol": -18.9, "HSE06": -22.0, "DD-PBE0": -25.0, "r²SCAN's_slowest_and_fastest_cells": [-21.7, -19.7]}, "400 °C": {"r²SCAN": -5.7, "r²SCAN+rVV10": -5.6, "PBEsol": -4.7, "HSE06": -6.4, "DD-PBE0": -8.0, "r²SCAN's_slowest_and_fastest_cells": [-6.3, -5.1]}}, "by_cell": {"cell 1": {"search": "7 paths that a learned potential proposed, 272 pulls (7 of them drawing together atoms of the film that had lost a bond) and 7 bands met 145 sites and 41 converged saddles, in 14,544 force calls, of which the last 3,668 gained little or nothing.", "barrier_eV": {"r²SCAN": 2.42, "r²SCAN+rVV10": 2.41, "PBEsol": 2.34, "HSE06": 2.59, "DD-PBE0": 2.97}, "r²SCAN": {"lowest_site": {"film's_bonds_changed": {"broken": {"Na–O": 28, "Si–O": 1}, "made": {"Na–O": 25, "Si–O": 1}}, "neighbours_Å": "O 2.24, O 2.30, O 2.38", "guest's_Bader_charge_e": 1.36, "cell's_moment_μB": 0, "film's_strain_energy_eV": 3.97, "atoms_within_3.6_Å_of_the_guest_xyz": "O 0.47 -0.86 2.01; O -0.62 -2.12 -0.63; O 2.18 -0.94 0.05; Si 1.79 -1.66 1.49; O 1.15 2.46 -1.19; Na 2.87 0.87 -1.39; O -3.27 -0.68 -0.37; Si -0.02 -3.41 0.06; O 2.51 1.81 1.57; O 0.30 2.00 2.89"}, "highest_top": {"distance_from_the_lowest_site_Å": 4.7, "film's_bonds_changed_since_then": {"broken": {"Na–O": 33, "Si–O": 2}, "made": {"Na–O": 38, "Si–O": 1}}, "neighbours_Å": "O 2.33, O 2.41, O 2.41", "guest's_Bader_charge_e": 1.46, "cell's_moment_μB": 0, "film's_strain_energy_eV": 4.94, "atoms_within_3.6_Å_of_the_guest_xyz": "O -0.57 -1.94 1.16; O 1.48 0.25 1.88; O 0.35 -1.45 -1.90; O -0.29 2.51 -1.03; O 2.19 1.37 -1.03; O -2.32 1.14 1.11; Si -0.67 -1.65 2.71; Si 1.15 2.46 -1.81; O -1.26 -0.18 3.13"}, "hops": [{"top_eV": 1.8, "neighbours_at_the_top_Å": "O 2.40, O 2.42, O 2.45", "next_site_eV": 0.48, "neighbours_there_Å": "O 2.38, O 2.52, O 2.57, O 2.61, O 2.64", "guest_moves_Å": 2.1, "film's_largest_move_Å": 2.6, "lesser_sites_passed": 6}, {"top_eV": 2.04, "neighbours_at_the_top_Å": "O 2.21, O 2.38, O 2.44, O 2.65, Na 2.99", "next_site_eV": 0.65, "neighbours_there_Å": "O 2.18, O 2.31, O 2.35, Na 3.37", "guest_moves_Å": 3.1, "film's_largest_move_Å": 3.7, "lesser_sites_passed": 1}, {"top_eV": 2.42, "neighbours_at_the_top_Å": "O 2.33, O 2.41, O 2.41", "next_site_eV": 0.93, "neighbours_there_Å": "O 2.28, O 2.37, O 2.39", "guest_moves_Å": 1.4, "film's_largest_move_Å": 1.5, "lesser_sites_passed": 3}, {"top_eV": 2.24, "neighbours_at_the_top_Å": "O 2.21, O 2.25", "next_site_eV": 0.61, "neighbours_there_Å": "O 2.32, O 2.35, O 2.37, O 2.58", "guest_moves_Å": 3.8, "film's_largest_move_Å": 4.4, "lesser_sites_passed": 7}, {"top_eV": 2.17, "neighbours_at_the_top_Å": "O 2.24, O 2.36, O 2.45, O 2.62, Na 3.51", "next_site_eV": 0.39, "neighbours_there_Å": "O 2.34, O 2.38, O 2.39, O 2.54", "guest_moves_Å": 3.2, "film's_largest_move_Å": 3.8, "lesser_sites_passed": 4}, {"top_eV": 2.41, "neighbours_at_the_top_Å": "O 2.26, O 2.30, O 2.55", "next_site_eV": 1.7, "neighbours_there_Å": "O 2.35, O 2.43, O 2.45, O 2.69, Na 3.31", "guest_moves_Å": 5.4, "film's_largest_move_Å": 3.8, "lesser_sites_passed": 9}], "film's_bonds_changed_at_the_end": {"broken": {"Na–O": 42, "Si–O": 1}, "made": {"Na–O": 42, "Si–O": 1}}, "lasting_change_in_the_film_eV": 0.8}}, "cell 2": {"search": "271 pulls and 11 bands met 171 sites and 33 converged saddles, in 14,340 force calls, of which the last 4,691 gained little or nothing. It had gone on from a lower site that was found after it first ended.", "barrier_eV": {"r²SCAN": 2.57, "r²SCAN+rVV10": 2.56, "PBEsol": 2.38, "HSE06": 2.59, "DD-PBE0": 2.66}, "r²SCAN": {"lowest_site": {"film's_bonds_changed": {"broken": {"Na–O": 8}, "made": {"Na–O": 8}}, "neighbours_Å": "O 2.15, O 2.20, O 2.38, Na 3.18", "guest's_Bader_charge_e": 1.35, "cell's_moment_μB": 0, "film's_strain_energy_eV": 3.81, "atoms_within_3.6_Å_of_the_guest_xyz": "O 0.67 -1.48 -1.40; O 0.72 1.82 -1.00; O 2.06 0.18 1.18; O -2.60 -0.24 -1.29; Na -1.93 1.28 2.17; Si 2.06 -0.84 2.39; Si 2.30 2.06 -1.27; O 1.53 -2.30 1.93; Na -3.00 -1.52 0.57; Si 0.39 -1.84 -2.94; O 2.99 0.62 -1.75; Na 1.76 2.66 1.65"}, "highest_top": {"distance_from_the_lowest_site_Å": 3.7, "film's_bonds_changed_since_then": {"broken": {"Na–O": 6}, "made": {"Na–O": 4}}, "neighbours_Å": "O 2.21, O 2.46, O 2.56, O 2.61, Na 3.11, Na 3.19", "guest's_Bader_charge_e": 1.39, "cell's_moment_μB": 0, "lowest_empty_level": {"over_the_film's_valence_edge_eV": 1.89, "share_on_the_guest": 0.53}, "film's_strain_energy_eV": 3.64, "atoms_within_3.6_Å_of_the_guest_xyz": "O 0.51 2.07 -0.56; O -0.25 0.48 -2.40; O 2.04 -0.85 1.28; O -2.43 -0.79 -0.53; Si 0.71 1.76 -2.12; O 0.44 -2.84 1.00; O -1.74 -1.62 1.92; Na -2.44 1.22 -1.49; Na -1.01 -2.43 -1.80; Si -2.90 -1.64 0.73; Si 2.08 -2.51 1.07; O 1.98 1.35 2.66"}, "hops": [{"top_eV": 0.56, "neighbours_at_the_top_Å": "O 2.13, O 2.22, O 2.43, Na 3.05", "next_site_eV": 0.39, "neighbours_there_Å": "O 2.13, O 2.23, O 2.34, Na 3.04", "guest_moves_Å": 0.5, "film's_largest_move_Å": 2.5}, {"top_eV": 2.57, "neighbours_at_the_top_Å": "O 2.21, O 2.46, O 2.56, O 2.61, Na 3.11, Na 3.19", "next_site_eV": 0.48, "neighbours_there_Å": "O 2.23, O 2.27, O 2.56, O 2.57", "guest_moves_Å": 5.4, "film's_largest_move_Å": 4.1, "lesser_sites_passed": 3}, {"top_eV": 1.12, "neighbours_at_the_top_Å": "O 2.23, O 2.26, O 2.68", "next_site_eV": 0.94, "neighbours_there_Å": "O 2.23, O 2.27, O 2.63", "guest_moves_Å": 1.9, "film's_largest_move_Å": 2.5, "lesser_sites_passed": 2}, {"top_eV": 1.1, "neighbours_at_the_top_Å": "O 2.24, O 2.27, O 2.58, Na 3.66", "next_site_eV": 0.95, "neighbours_there_Å": "O 2.27, O 2.28, Na 3.44", "guest_moves_Å": 1.3, "film's_largest_move_Å": 2.4, "lesser_sites_passed": 3}, {"top_eV": 1.44, "top_is": "the highest point of a pull or a band, as no saddle converged", "neighbours_at_the_top_Å": "O 2.25, O 2.55", "next_site_eV": 1.22, "neighbours_there_Å": "O 2.22, O 2.35, O 2.58, Na 3.62", "guest_moves_Å": 2.1, "film's_largest_move_Å": 1.9, "lesser_sites_passed": 1}], "film's_bonds_changed_at_the_end": {"broken": {"Na–O": 14}, "made": {"Na–O": 13}}, "lasting_change_in_the_film_eV": -0.12}}}, "doubts": ["Some of these results are doubtful; see the notes after them."], "notes_on_the_results": {"doubts": ["In cell 1 the guest leaves the film damaged, so a lower way probably exists, which may be a collective one.", "In the single step over the highest top in cell 1, one of the film's atoms moves 1.3 Å, and the guest only 0.0 Å. That may be what frees the guest, or a lower chain may avoid it."]}, "run_times": ["further relaxations at one charge, in r²SCAN at the searches' cutoff, in our DFT code, 2 runs (109 atoms): 48 to 56 s each on one H100.", "a stretch of the search for hops, in r²SCAN at the searches' cutoff, in our DFT code, 5 runs (109 atoms): 283 to 758 s each on one H100.", "searches for saddles and their ends with a learned potential, and not DFT, 2 runs (109 atoms): 527 to 532 s each on one shared H100.", "saddles from proposed paths, in r²SCAN at the searches' cutoff, in our DFT code (109 atoms): 149 s on one H100.", "bands that could complete a lower chain, in r²SCAN at the searches' cutoff, in our DFT code, 3 runs (109 atoms): 36 to 42 s each on one H100.", "single points in r²SCAN, with the search for lower states, in our DFT code, 9 runs (108 to 109 atoms): 61 to 451 s each on 8 vCPUs (AMD EPYC 9755).", "single points in r²SCAN, then r²SCAN+rVV10, then PBEsol, with the search for lower states, in our DFT code, 5 runs (109 atoms): 95 to 122 s each on 8 vCPUs (AMD EPYC 9755).", "single points in HSE06, then DD-PBE0, with the search for lower states, in our DFT code, 5 runs (109 atoms): 15 to 21 s each on one H100.", "relaxations of the film with the guest taken out, in r²SCAN at the searches' cutoff, in our DFT code, 3 runs (108 atoms): 250 to 812 s each on 4 vCPUs (AMD EPYC 9755)."]}